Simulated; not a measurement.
{"formula": "Sr2YIrO6", "space_group": "P2_1/c", "property": "orbital make-up of the electronic states", "method": {"name": "r²SCAN, with Löwdin's projections of the states", "program": "our DFT code", "known_error": "In our tests on 61 crystals, our DFT code and VASP agreed within 0.05 eV on a centre and 1 point on a share nine times in ten, but another choice of orbitals often changes a share by 10 to 60% of itself, and typically moves a centre by 0.1 eV, or by 0.3 for an early metal's d and 0.7 for a metal's p."}, "notes": ["Our DFT code projects the states on free atoms' orbitals, made orthogonal by Löwdin's method, and our own script averages over energy, so counts and shares are approximate.", "A shell's centre is the mean energy of the middle 80% of its filled states, over all its element's atoms, and its marks are the means around their 10% and 90% points. Its count includes its share of the bonds, so a formally empty shell has one too.", "What a shell has below the lowest energy that is counted, as in the 2s bands of N, O and F, is left out, so its count can be short.", "Energies are from the Fermi level, and states are counted down to −12 eV. A shell may have gaps between its marks, so its centre is a mean and needn't be a level. Weight in a distant band can pull a mark far out, and the centre too.", "Densities of states are of both spins, and are converged to about 5%, except beside narrow peaks and in dips. Those at the Fermi level are averaged over about 0.1 eV, so beside a steep edge they take in its tail.", "The rest of the states lies in shells that aren't named, such as most elements' outer s, or in no orbital, as between the atoms. Most metals' empty p shells aren't projected on, so their neighbours' counts and shares take in part of that weight.", "The empty d shell of Sr is projected on for the shares, and not for the counts.", "The d shells of Sr and Y are wide enough to take in part of the neighbours' states, so their weight in the filled states and at the Fermi level can be too high.", "These states are calculated without spin–orbit coupling, which would split Ir 5d.", "The remaining notes are on the crystal's structure and ground state.", "Without a U, r²SCAN can turn an insulating oxide or halide with moments into a metal.", "The magnetic orders were compared without spin–orbit coupling, which is strong on Ir, and can change which is lowest.", "r²SCAN can give a metal moments that are too large, or that the real one lacks, and can choose the wrong order."], "caution": "The crystal's structure or ground state is in some doubt; see the notes after the results.", "structure": {"cell": {"a": 5.783, "b": 5.803, "c": 9.982, "beta": 124.95}, "sites": [["Sr", "4e", 0.2588, 0.0331, 0.7515], ["Y", "2a", 0, 0, 0], ["Ir", "2d", 0.5, 0, 0.5], ["O", "4e", 0.1959, 0.0145, 0.2657], ["O", "4e", 0.2674, 0.701, 0.0359], ["O", "4e", 0.3391, 0.2294, 0.0379]], "relaxed_in": "r²SCAN", "starting_structure": "a calculated one from the Materials Project"}, "values": {"filled_shells": {"Y 4d": {"electrons_per_atom": 1.4, "centre_eV": -4.02, "lower_mark_eV": -6.6, "upper_mark_eV": -1.7}, "Ir 5d": {"electrons_per_atom": 6.3, "centre_eV": -4.69, "lower_mark_eV": -6.7, "upper_mark_eV": -0.5}, "O 2p": {"electrons_per_atom": 5.0, "centre_eV": -3.63, "lower_mark_eV": -6.3, "upper_mark_eV": -1.9}}, "states_at_the_fermi_level_per_eV_per_atom": 0.32, "mean_states_per_eV_per_atom_in_ranges_from_the_fermi_level": {"−1.5 to 0 eV": 0.26, "−0.3 to 0 eV": 0.24, "0 to 0.3 eV": 0.37, "0 to 1.5 eV": 0.13}, "shares_at_the_fermi_level_percent": {"Ir 5d": 56, "O 2p": 35, "Y 4d": 3, "Sr 4d": 3, "the rest": 3}, "states_at_the_fermi_level_per_eV_per_atom_of_its_element": {"Sr 4d": 0.046, "Y 4d": 0.098, "Ir 5d": 1.76, "O 2p": 0.19}}, "ground_state": {"method": "r²SCAN", "program": "our DFT code", "energy_above_hull_meV_per_atom": 0, "magnetic_order": "ferromagnetic"}, "notes_on_the_results": {"notes": ["Within 1.5 eV of the Fermi level the density of states, per eV and atom and averaged over about 0.1 eV, is highest (0.49) at +0.30 eV. It stays above half of that from −0.13 to +0.47 eV. Within 1.5 eV of the Fermi level it is lowest (0.000) at the upper end of that range.", "The remaining notes are on the crystal's structure and ground state.", "The gap depends on the magnetic order: on the k-points of the final runs in r²SCAN, an order with opposed spins at +11.5 meV per Ir has a gap of about 0.3 eV, where the given order has none.", "Spin–orbit coupling takes the ground state's density of states at the Fermi level from 0.32 to 0.23 per eV per atom.", "By the formula's charges, its Ir has four 5d electrons, and in an octahedron spin–orbit coupling usually leaves such an ion with no moment (J = 0). So the real crystal may well have no moments on Ir, and no order of them. In our tests K₂OsBr₆ and Ba₂YIrO₆ kept their moments even with the coupling, though both are really non-magnetic (Warzanowski et al., doi:10.1103/PhysRevB.108.125120, 2023; and Hammerath et al., arXiv:1707.06027, 2017)."]}, "run_times": {"this_property": ["Our DFT code, r²SCAN single point with density of states, 2 runs (20 atoms, 180 k-points, 1,152-point k-mesh for the density of states, spin-polarised): 2.2 to 2.7 min each on 16 vCPUs (AMD EPYC).", "Of these, the runs added for the analysis of the shells (methods run: r²SCAN) used 35 vCPU-minutes.", "Of these, the runs added for the analysis of the Fermi level (methods run: r²SCAN) used 43 vCPU-minutes.", "A calculation may also rest on runs that weren't added for it."]}}